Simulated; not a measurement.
{"formula": "IrGa", "space_group": "C2/m", "property": "optical response and colour of a metal", "method": {"name": "r²SCAN", "program": "dft", "known_error": "In our tests on 21 metals, its reflectance near 633 nm missed the measured one by 4 percentage points in the median, but by 19 to 28 in copper, TiN and AuAl₂, and in an earlier test by 38 in VN."}, "notes": ["The spectrum is that of independent particles, without local fields or spin–orbit coupling. The free electrons' damping isn't calculated, but taken as 0.1 eV. The transitions between bands are smeared by 0.1 eV, and their lifetimes, which would smooth peaks and dips, are left out.", "A reflectance is a flat surface's at normal incidence, and the colour is that of its mirror reflection in daylight. They and ε are means over polarisations. The film is free-standing and has that mean ε, and the sunlight is AM1.5G. The sphere is far smaller than the wavelength, and a value for a range is a mean over photon energy.", "The lowest plasmon is taken as the first energy at which ε₁ rises through zero with an ε₂ under 2, or under 5 if that zero is sharp. The strongest peak of energy loss can lie far higher. Over 8 eV ε₁ often grazes zero, so the plasmon can be many eV wide, and another zero could have counted. Its energy hasn't been tested against measurement."], "structure": {"cell": {"a": 17.69, "b": 2.958, "c": 4.333, "beta": 99.11}, "sites": [["Ir", "4i", 0.0595, 0, 0.2825], ["Ir", "4i", 0.1818, 0, 0.8277], ["Ga", "4i", 0.3136, 0, 0.6613], ["Ga", "4i", 0.4374, 0, 0.2136]], "relaxed_in": "r²SCAN", "starting_structure": "a guess, made by putting other elements into another crystal's structure, and relaxing or resizing it with learned potentials"}, "values": {"unscreened_plasma_energy_of_free_electrons_eV": 4.79, "least_unscreened_plasma_energy_over_polarisations_eV": 3.15, "polarisation_of_plasmon_and_onset": "in the direction in which the crystal conducts best", "lowest_plasmon_eV": 21.08, "interband_onset_eV": null, "reflectance_percent": {"450 nm": 44, "550 nm": 50, "633 nm": 55, "650 nm": 55}, "permittivity_at_633_nm": {"ε1": -1.5, "ε2": 24}, "interband_ε2": {"0.5 eV": 32, "0.75 eV": 29, "1 eV": 21, "1.25 eV": 20, "1.5 eV": 24, "2 eV": 22, "3 eV": 12, "5 eV": 9.3}, "plasmonic_quality_−ε1/ε2_at_633_nm": 0.06, "colour_CIELAB": {"L*": 76, "a*": 2, "b*": 7, "C*": 7}, "sunlight_absorbed_by_an_opaque_piece_percent": 45, "daylight_through_a_10_nm_film_percent": 26, "width_of_hyperbolic_range_eV": 0.0, "absorption_of_a_small_sphere_in_water_um2_per_um3": {"400 to 700 nm": 15, "700 to 1350 nm": 6.0}, "mean_interband_ε2_from_800_to_2500_nm": 24}, "ground_state": {"method": "r²SCAN", "program": "dft", "energy_above_hull_meV_per_atom": 0, "magnetic_order": "none"}, "notes_on_the_results": {"notes": ["The free electrons' plasma energy is 4.79 eV (5.6 along b, 5.3 along c and 3.1 perpendicular to the bc plane). The plasmon is given for light polarised in the direction in which the crystal conducts best. That polarisation's ε₁ first rises through zero at 1.39 eV, but with an ε₂ of 16 that is too damped to count as a plasmon. The lowest zero that is sharp, or has little loss, is the plasmon at 21.08 eV.", "Up to 8 eV, the mean ε₂ of the transitions between bands has a local peak of 26 at 1.8 eV. For light polarised in the direction in which the crystal conducts best, the ε₂ of the transitions between bands is already over 1 at 0.3 eV, the lowest energy that is looked at, so no onset is given. A clear window, in which it stays under 1 just above the plasmon, is looked for only where the plasmon lies under 5 eV.", "At 633 nm, by axis, ε is −9.1 + 39i at 30° from a, 0.98 + 18i at 39° from c and 3.5 + 15i along b. Depending on the polarisation, the reflectance runs from 46 to 68%, a contrast of 22 points.", "The absorption of a small sphere of it in water has no strong, clear peak between 0.5 and 5 eV, but rises to 44 μm² per μm³ by 5 eV. The sphere's plasmon needs ε₁ near −3.5 and a small ε₂.", "From 1.86 eV to 2.98 eV, ε₁ is negative for one polarisation and positive for another, and that is the widest of several such stretches. But to count as hyperbolic it has to be larger in size than ε₂ in both, and no such range is 0.05 eV wide. Within that stretch it comes nearest at 2.52 eV, where ε is −6.1 + 15i at 32° from a and 5.1 + 11i at 41° from c."]}, "run_times": {"this_property": ["r²SCAN single point with independent-particle optics (8 atoms, 560 k-points, 280-point k-mesh for the optics, 117 bands, k·p interpolation between the k-points): 98 s on 4 vCPUs (AMD EPYC)."]}}